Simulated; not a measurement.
{"film": "hydrogenated amorphous silicon carbonitride (SiCN:H) with 39% H", "guest": "W", "charge": "0", "method": "Plane-wave PAW DFT in our DFT code, at Γ, in fixed periodic cells with one added atom of the guest. Many starts were proposed by a learned potential, and r²SCAN found every structure here, with a cutoff of 330 eV, coarse grids and a held total spin. Energies are single points at those structures, with a free spin and the program's search for lower electronic states, in r²SCAN, r²SCAN+rVV10 and PBEsol at 570 eV, and in HSE06 and DD-PBE0 at 510 eV. (The cutoffs are smooth, and the program's warnings quote their upper ends, 10% higher.) Another method may prefer another site, spin or path than r²SCAN's. DD-PBE0 is PBE0 with 1/ε∞ of exact exchange, here 0.3. A full shell with a wide gap was tested for a magnetic state only in r²SCAN. There is no spin–orbit coupling, and no thermal or zero-point term. A cell's highest filled and lowest empty Kohn–Sham levels are given where they lie at the guest, shifted for its images, which can put them outside the gap.", "cells": "The film is modelled by 5 periodic cells, with no surface, which were chosen from 12 for a low energy and a wide gap. Each was built from chosen groups, with no dangling bond, by Wooten, Winer and Weaire's bond switching on our own rough springs, at a chosen 1.9 g/cm³, so its chemistry is assumed, and a deposited film has more defects. The learned potential PET-MAD-S 1.6 then relaxed each, with or without a brief anneal, and kept whichever of 50 or more local disturbances lowered it, and r²SCAN+rVV10 relaxed it to zero stress. This record uses 4 of them.", "check_against_measurements": "This film and charge haven't been checked. In the method's main check, which it missed, singly charged ions' barriers in SiO₂ and As₂Se₃ were about a quarter too low. Six looser comparisons were from 56% too low to 31% too high, and four disputed or doubtful measurements were missed by factors of 2 to 9.", "known_errors": "Cells' barriers scatter by a median 21% of their mean. A missed chain leaves a barrier too high, and a missed site too low. Searched twice as hard from another seed, 11 barriers under 2.8 eV moved by a mean of 7% (37% at worst). Higher ones are usually too high: 11 moved by a mean of 12% (39% at worst), mostly downwards. The RPA, at r²SCAN's structures, differed from 113 full shells' barriers by a mean of 4%, and VASP's r²SCAN from 14 barriers by 1%. In cells four times as large, 9 barriers at charge +1 moved by a mean of 1.4%, and 3 other saddles weren't found again. Real films have rarer and deeper traps, and other defects, than a few small cells do.", "film_alone": {"atoms_in_a_cell": {"Si": 36, "N": 22, "C": 28, "H": 54}, "density_g_per_cm3": 1.89, "r²SCAN_permittivity_at_Γ_as_a_median_of_three_cells": {"static": 4.92, "optical": 3.31}, "gap_at_Γ_eV": {"r²SCAN": 4.04, "r²SCAN+rVV10": 3.95, "PBEsol": 3.52, "HSE06": 4.76, "DD-PBE0": 5.89}}, "definitions": "A cell's barrier is the highest top on the lowest chain of hops found that takes the guest from its lowest site to a site at least 10 Å away, and counts from the lowest site. The search, in r²SCAN, pulled the guest from the low sites in many directions, ran elastic bands between some of them, converged the saddles that mattered, and relaxed to both sides of each. The other methods were run only at the first site and r²SCAN's one or two highest tops, so they can miss their own highest. It's that atom's own barrier, with no field and no other defect. The charge is the whole cell's, and the barrier has no correction for its images. The film's strain energy is that of its atoms as they stand, with the guest taken away, over the untouched film. Its lasting change compares the last site with the first, each emptied and relaxed. Two of the film's atoms count as bonded up to 0.33 Å over their covalent radii's sum, unless both are Si, Ge, B or P and they share two or more N, O or C neighbours. A bond is listed as broken or made only if their distance also changes by over 0.5 Å, and a metal's contacts with metals, Si or Ge aren't listed.", "this_charge's_mean_energy_over_the_stablest_at_mid-gap_eV": {"r²SCAN": 0.0, "HSE06": 0.0}, "mean_barrier_eV": {"r²SCAN": 6.63, "r²SCAN+rVV10": 6.64, "PBEsol": 6.58, "HSE06": 6.78, "DD-PBE0": 6.87}, "methods_spread_percent_of_r²SCAN's": 4, "methods_agree_on_the_cells'_order": false, "rates": {"about": "log₁₀ of the rate a second of such a move, from each method's mean barrier, with an assumed prefactor of 10¹³ a second, no field, and the film and the charge unchanged. An error of 0.2 eV is 1.5 powers of ten at 400 °C.", "100 °C": {"r²SCAN": -76.5, "r²SCAN+rVV10": -76.7, "PBEsol": -75.9, "HSE06": -78.6, "DD-PBE0": -79.8, "r²SCAN's_slowest_and_fastest_cells": [-87.9, -61.7]}, "400 °C": {"r²SCAN": -36.6, "r²SCAN+rVV10": -36.7, "PBEsol": -36.3, "HSE06": -37.8, "DD-PBE0": -38.4, "r²SCAN's_slowest_and_fastest_cells": [-42.9, -28.4]}}, "by_cell": {"cell 1": {"search": "4 paths that a learned potential proposed, 164 pulls (40 of them drawing together atoms of the film that had lost a bond) and 7 bands met 172 sites and 12 converged saddles, in 13,516 force calls, of which the last 7,677 gained little or nothing.", "barrier_eV": {"r²SCAN": 7.47, "r²SCAN+rVV10": 7.48, "PBEsol": 7.85, "HSE06": 7.74, "DD-PBE0": 7.76}, "r²SCAN": {"lowest_site": {"film's_bonds_changed": {"broken": {"Si–H": 1, "Si–N": 1, "N–H": 1, "C–H": 1}, "made": {"Si–H": 1}}, "neighbours_Å": "H 1.70, H 1.72, N 1.75, C 2.18, N 2.31, Si 2.47, C 2.84", "guest's_Bader_charge_e": 1.75, "cell's_moment_μB": 0, "highest_filled_level": {"over_the_film's_valence_edge_eV": 0.14, "share_on_the_guest": 0.28}, "lowest_empty_level": {"over_the_film's_valence_edge_eV": 3.03, "share_on_the_guest": 0.37}, "film's_strain_energy_eV": 11.25, "atoms_within_3.6_Å_of_the_guest_xyz": "H 0.15 0.89 1.44; H -0.42 0.79 -1.46; N 1.67 -0.49 -0.23; C -1.01 -1.19 1.52; N -1.52 -1.35 -1.11; Si -1.17 2.17 0.18; Si -2.43 -1.06 0.35; H -0.57 -2.19 1.56; H -1.12 -2.29 -1.13; C -2.70 0.86 0.25; H 0.92 -1.57 -2.19; Si -1.38 -0.62 -2.75; Si 3.33 -0.26 0.09; C 0.31 -1.40 -3.08; Si -1.42 -0.43 3.19; H -1.20 3.03 1.37"}, "highest_top": {"distance_from_the_lowest_site_Å": 6.9, "film's_bonds_changed_since_then": {"broken": {"Si–H": 2}, "made": {"Si–H": 1, "Si–N": 1}}, "neighbours_Å": "H 1.64, H 1.71, H 1.71, H 2.34, C 2.85", "guest's_Bader_charge_e": 1.18, "cell's_moment_μB": 2.0, "guest's_Hirshfeld_moment_μB": 2.25, "highest_filled_level": {"over_the_film's_valence_edge_eV": 1.09, "share_on_the_guest": 0.35}, "film's_strain_energy_eV": 11.27, "atoms_within_3.6_Å_of_the_guest_xyz": "H 1.41 0.76 -0.34; H 1.33 -1.05 0.23; H -0.06 -1.10 -1.31; H -0.97 0.90 1.94; N -1.71 1.29 1.32; H 1.35 1.30 1.72; H -2.05 -1.56 -0.08; C -0.31 2.42 -1.48; Si -1.15 2.65 0.30; H -2.52 -0.45 -1.42; H 2.04 0.13 -2.44; C -2.67 -1.45 -0.99; H 3.34 0.00 -0.90"}, "hops": [{"top_eV": 3.06, "neighbours_at_the_top_Å": "H 1.67, N 1.77, H 1.84, H 1.94, H 1.94, N 2.47", "next_site_eV": 0.97, "neighbours_there_Å": "H 1.63, H 1.72, N 1.76, C 2.14, N 2.52", "guest_moves_Å": 2.0, "film's_largest_move_Å": 3.3, "lesser_sites_passed": 1}, {"top_eV": 5.46, "top_is": "the highest point of a pull or a band, as no saddle converged", "neighbours_at_the_top_Å": "H 1.67, H 1.71, H 2.11, N 2.20, C 2.21, H 2.48", "next_site_eV": 1.19, "neighbours_there_Å": "H 1.67, H 1.70, H 1.70, N 1.91, C 2.13, Si 2.36", "guest_moves_Å": 0.7, "film's_largest_move_Å": 3.6, "lesser_sites_passed": 1}, {"top_eV": 3.59, "neighbours_at_the_top_Å": "H 1.68, H 1.68, H 1.70, C 2.07, H 2.20, Si 2.29", "next_site_eV": 2.89, "neighbours_there_Å": "H 1.69, H 1.70, H 1.70, C 2.09, C 2.14, H 2.14, Si 2.37, C 2.65", "guest_moves_Å": 1.9, "film's_largest_move_Å": 2.1}, {"top_eV": 7.47, "top_is": "the highest point of a pull or a band, as no saddle converged", "neighbours_at_the_top_Å": "H 1.64, H 1.71, H 1.71, H 2.34, C 2.85", "next_site_eV": 4.59, "neighbours_there_Å": "H 1.66, H 1.68, H 1.69, H 1.71, H 1.97, N 2.13, H 2.34, N 2.37, Si 2.44", "guest_moves_Å": 5.0, "film's_largest_move_Å": 5.9, "lesser_sites_passed": 2}, {"top_eV": 6.73, "top_is": "the highest point of a pull or a band, as no saddle converged", "neighbours_at_the_top_Å": "H 1.61, H 1.66, H 1.68, H 1.70, N 2.18, N 2.21, C 2.39, Si 2.41, Si 2.59", "next_site_eV": 5.19, "neighbours_there_Å": "H 1.65, H 1.68, H 1.69, C 2.15, N 2.22, N 2.25, Si 2.33, H 2.39", "guest_moves_Å": 1.9, "film's_largest_move_Å": 3.4}, {"top_eV": 5.84, "top_is": "the highest point of a pull or a band, as no saddle converged", "neighbours_at_the_top_Å": "H 1.63, H 1.68, H 1.70, C 2.06, H 2.13, N 2.51", "next_site_eV": 2.99, "neighbours_there_Å": "H 1.66, H 1.67, H 1.68, N 2.02, C 2.19, N 2.26, Si 2.79", "guest_moves_Å": 2.4, "film's_largest_move_Å": 2.3}], "film's_bonds_changed_at_the_end": {"broken": {"Si–C": 1, "Si–H": 3}, "made": {"Si–H": 2, "Si–N": 1, "Si–C": 1}}, "lasting_change_in_the_film_eV": 1.71}}, "cell 2": {"search": "320 pulls (125 of them drawing together atoms of the film that had lost a bond) and 16 bands met 273 sites and 6 converged saddles, in 21,119 force calls, of which the last 7,936 gained little or nothing.", "barrier_eV": {"r²SCAN": 7.03, "r²SCAN+rVV10": 7.01, "PBEsol": 6.22, "HSE06": 7.14, "DD-PBE0": 7.27}, "r²SCAN": {"lowest_site": {"film's_bonds_changed": {"broken": {"Si–N": 1, "N–H": 1}}, "neighbours_Å": "N 1.74, H 1.75, H 1.77, Si 2.38, N 2.40, N 2.59", "guest's_Bader_charge_e": 1.2, "cell's_moment_μB": 0, "highest_filled_level": {"over_the_film's_valence_edge_eV": 0.51, "share_on_the_guest": 0.29}, "lowest_empty_level": {"over_the_film's_valence_edge_eV": 3.59, "share_on_the_guest": 0.27}, "film's_strain_energy_eV": 9.27, "atoms_within_3.6_Å_of_the_guest_xyz": "N 1.73 0.06 0.07; H -0.39 -1.29 -1.11; H -0.55 1.33 1.03; Si -0.26 0.25 -2.35; N -1.71 0.91 -1.42; Si -0.73 -2.25 0.50; N -2.20 -1.21 0.65; H 1.00 -0.57 2.38; Si -2.87 -0.09 -0.52; Si 2.97 0.65 -0.94; H -1.52 0.87 2.71; H -0.40 3.28 -0.20; H 2.52 -2.05 1.24; H 0.50 1.69 3.03"}, "highest_top": {"distance_from_the_lowest_site_Å": 10.5, "film's_bonds_changed_since_then": {"broken": {"Si–H": 2, "C–H": 2}, "made": {"Si–N": 1, "Si–H": 1}}, "neighbours_Å": "H 1.65, H 1.66, H 1.68, H 1.70, H 1.73, H 1.85, N 2.00", "guest's_Bader_charge_e": 1.29, "cell's_moment_μB": 0, "lowest_empty_level": {"over_the_film's_valence_edge_eV": 2.56, "share_on_the_guest": 0.28}, "film's_strain_energy_eV": 16.9, "atoms_within_3.6_Å_of_the_guest_xyz": "H 1.61 0.20 0.27; H 1.01 -0.70 -1.12; H 1.01 -1.17 0.65; H 0.34 -1.66 -0.03; H -0.79 -0.45 -1.46; H 0.18 0.39 1.80; N 0.51 1.43 -1.31; Si -1.47 -1.88 0.03; N -2.69 -0.50 0.08; Si -0.15 -1.06 2.70; Si -0.63 1.25 -2.63; C -0.88 -2.33 1.66; Si 2.22 1.56 -1.66; H 2.36 -2.17 1.01; N -2.20 1.78 -1.91; H -2.13 1.57 2.20; H -0.08 2.48 2.50; Si -3.31 0.70 -1.07"}, "hops": [{"top_eV": 5.0, "top_is": "the highest point of a pull or a band, as no saddle converged", "neighbours_at_the_top_Å": "H 1.68, H 1.84, H 1.87, H 1.92, C 2.90", "next_site_eV": 3.22, "neighbours_there_Å": "H 1.65, H 1.66, H 1.72, N 2.30, Si 2.40, Si 2.40, H 2.43, N 2.43", "guest_moves_Å": 4.3, "film's_largest_move_Å": 3.6, "lesser_sites_passed": 3}, {"top_eV": 6.27, "top_is": "the highest point of a pull or a band, as no saddle converged", "neighbours_at_the_top_Å": "H 1.68, H 1.69, H 1.71, Si 2.33, C 2.40", "next_site_eV": 4.21, "neighbours_there_Å": "H 1.70, H 1.70, H 1.74, H 2.00, H 2.07, Si 2.45, C 2.59", "guest_moves_Å": 1.8, "film's_largest_move_Å": 3.2, "lesser_sites_passed": 1}, {"top_eV": 6.71, "top_is": "the highest point of a pull or a band, as no saddle converged", "neighbours_at_the_top_Å": "H 1.62, H 1.68, H 1.69, H 1.82, H 2.12", "next_site_eV": 3.02, "neighbours_there_Å": "H 1.67, H 1.67, H 1.69, H 1.70, H 2.05, C 2.12, Si 2.51", "guest_moves_Å": 1.7, "film's_largest_move_Å": 3.5, "lesser_sites_passed": 1}, {"top_eV": 5.96, "top_is": "the highest point of a pull or a band, as no saddle converged", "neighbours_at_the_top_Å": "H 1.65, H 1.69, H 1.70, H 1.74, H 1.83, H 2.19, C 2.32", "next_site_eV": 3.58, "neighbours_there_Å": "H 1.65, H 1.68, H 1.69, H 1.70, H 1.87, H 2.13, C 2.24, C 2.32", "guest_moves_Å": 0.6, "film's_largest_move_Å": 1.4}, {"top_eV": 6.82, "top_is": "the highest point of a pull or a band, as no saddle converged", "neighbours_at_the_top_Å": "H 1.66, H 1.66, H 1.67, H 1.68, C 2.01, H 2.05, H 2.08", "next_site_eV": 4.72, "neighbours_there_Å": "H 1.65, H 1.67, H 1.68, H 1.69, H 1.74, H 2.08, N 2.17, H 2.18, C 2.33", "guest_moves_Å": 4.0, "film's_largest_move_Å": 5.7, "lesser_sites_passed": 1}, {"top_eV": 7.03, "top_is": "the highest point of a pull or a band, as no saddle converged", "neighbours_at_the_top_Å": "H 1.65, H 1.66, H 1.68, H 1.70, H 1.73, H 1.85, N 2.00", "next_site_eV": 5.93, "neighbours_there_Å": "H 1.66, H 1.69, H 1.73, H 1.80, H 1.83, H 1.83, N 1.89, N 2.47", "guest_moves_Å": 1.8, "film's_largest_move_Å": 3.8}], "film's_bonds_changed_at_the_end": {"broken": {"Si–H": 3, "C–H": 2}, "made": {"Si–N": 1, "Si–H": 3}}, "lasting_change_in_the_film_eV": 2.99}}, "cell 3": {"search": "258 pulls (101 of them drawing together atoms of the film that had lost a bond) and 12 bands met 246 sites and 6 converged saddles, in 16,283 force calls, of which the last 8,100 gained little or nothing.", "barrier_eV": {"r²SCAN": 6.47, "r²SCAN+rVV10": 6.51, "PBEsol": 6.47, "HSE06": 6.43, "DD-PBE0": 6.51}, "r²SCAN": {"lowest_site": {"film's_bonds_changed": {"broken": {"N–H": 1, "C–H": 2}}, "neighbours_Å": "H 1.67, H 1.67, H 1.68, N 2.00, C 2.12, C 2.21, N 2.62, N 2.66", "guest's_Bader_charge_e": 1.93, "cell's_moment_μB": 0, "lowest_empty_level": {"over_the_film's_valence_edge_eV": 2.81, "share_on_the_guest": 0.44}, "film's_strain_energy_eV": 12.4, "atoms_within_3.6_Å_of_the_guest_xyz": "H 1.54 0.52 -0.40; H 1.27 -0.38 1.02; H 0.63 1.35 0.78; N 0.69 -1.50 -1.13; C -0.33 1.45 -1.52; C -1.13 0.02 1.90; N -1.42 -2.19 0.27; N -2.60 0.24 -0.50; H -0.72 -0.87 -2.66; Si -2.47 1.01 1.15; Si 0.05 -2.90 -0.41; Si -1.31 -1.76 1.99; Si -2.18 1.22 -1.90; H 1.27 0.94 2.82; Si 1.07 1.37 -2.77; Si -1.07 3.03 -0.75; Si -2.91 -1.48 -0.56; Si 2.20 -1.64 -1.94; C -1.79 2.73 0.93; H -1.08 2.86 1.75; H 1.85 2.91 0.74"}, "highest_top": {"distance_from_the_lowest_site_Å": 7.2, "film's_bonds_changed_since_then": {"broken": {"Si–H": 1, "Si–C": 1}, "made": {"Si–N": 1, "C–H": 2}}, "neighbours_Å": "H 1.65, H 1.67, N 2.27, Si 2.33, N 2.40", "guest's_Bader_charge_e": 0.81, "cell's_moment_μB": 0.0, "guest's_Hirshfeld_moment_μB": 0.12, "lowest_empty_level": {"over_the_film's_valence_edge_eV": 2.59, "share_on_the_guest": 0.52}, "film's_strain_energy_eV": 9.33, "atoms_within_3.6_Å_of_the_guest_xyz": "H 0.25 -1.47 0.71; H -1.31 -1.05 -0.01; N 1.23 0.47 -1.85; Si 0.68 -1.33 -1.79; N 2.33 -0.16 0.56; Si 2.61 0.79 -0.85; H -0.30 3.01 -0.47; H -0.68 -1.85 2.41; Si 2.72 -1.89 0.41; H -1.00 0.65 3.16; C 2.23 -2.32 -1.34; H -3.41 -0.62 0.69; N 2.68 2.36 -0.32"}, "hops": [{"top_eV": 3.5, "top_is": "the highest point of a pull or a band, as no saddle converged", "neighbours_at_the_top_Å": "H 1.72, H 1.73, N 1.93, C 2.08, N 2.35, H 2.39, N 2.56, C 2.71", "next_site_eV": 0.41, "neighbours_there_Å": "H 1.68, H 1.73, C 1.85, N 1.95, Si 2.40", "guest_moves_Å": 1.1, "film's_largest_move_Å": 1.5}, {"top_eV": 1.17, "top_is": "the highest point of a pull or a band, as no saddle converged", "neighbours_at_the_top_Å": "H 1.66, H 1.71, N 1.92, C 1.95, H 2.32, Si 2.42", "next_site_eV": 0.55, "neighbours_there_Å": "H 1.71, H 1.71, N 1.89, C 2.21, C 2.30, Si 2.39", "guest_moves_Å": 0.8, "film's_largest_move_Å": 1.0}, {"top_eV": 6.04, "top_is": "the highest point of a pull or a band, as no saddle converged", "neighbours_at_the_top_Å": "H 1.74, H 2.02, C 2.09, H 2.27, C 2.59", "next_site_eV": 4.35, "neighbours_there_Å": "H 1.65, H 1.66, C 2.25, N 2.28, Si 2.44", "guest_moves_Å": 5.1, "film's_largest_move_Å": 3.7, "lesser_sites_passed": 2}, {"top_eV": 6.47, "neighbours_at_the_top_Å": "H 1.65, H 1.67, N 2.27, Si 2.33, N 2.40", "next_site_eV": 2.17, "neighbours_there_Å": "H 1.66, H 1.70, H 1.76, N 2.00, C 2.31, N 2.39, N 2.83", "guest_moves_Å": 3.1, "film's_largest_move_Å": 2.7, "lesser_sites_passed": 4}, {"top_eV": 4.49, "top_is": "the highest point of a pull or a band, as no saddle converged", "neighbours_at_the_top_Å": "H 1.67, H 1.81, C 1.87, N 1.94, Si 2.38", "next_site_eV": 3.3, "neighbours_there_Å": "H 1.67, H 1.70, C 1.85, H 2.12, N 2.12, H 2.17", "guest_moves_Å": 2.1, "film's_largest_move_Å": 4.2, "lesser_sites_passed": 1}, {"top_eV": 4.79, "top_is": "the highest point of a pull or a band, as no saddle converged", "neighbours_at_the_top_Å": "H 1.64, H 1.66, H 1.79, H 1.80, C 1.90, H 2.17", "next_site_eV": 2.09, "neighbours_there_Å": "H 1.66, H 1.67, H 1.68, H 1.69, H 1.98, H 2.02, C 2.23, N 2.79", "guest_moves_Å": 2.1, "film's_largest_move_Å": 2.0, "lesser_sites_passed": 1}], "film's_bonds_changed_at_the_end": {"broken": {"Si–H": 3, "C–H": 1}, "made": {"Si–H": 1, "Si–N": 1, "N–H": 1, "C–H": 1}}, "lasting_change_in_the_film_eV": -2.85}}, "cell 4": {"search": "299 pulls (121 of them drawing together atoms of the film that had lost a bond) and 7 bands met 208 sites and 12 converged saddles, in 18,044 force calls, of which the last 7,855 gained little or nothing.", "barrier_eV": {"r²SCAN": 5.53, "r²SCAN+rVV10": 5.54, "PBEsol": 5.77, "HSE06": 5.82, "DD-PBE0": 5.92}, "r²SCAN": {"lowest_site": {"film's_bonds_changed": {"broken": {"Si–H": 2, "C–H": 1}}, "neighbours_Å": "H 1.68, H 1.70, H 1.73, C 2.28, Si 2.42, N 2.44, N 2.52, N 2.64", "guest's_Bader_charge_e": 1.06, "cell's_moment_μB": 0, "highest_filled_level": {"over_the_film's_valence_edge_eV": 1.01, "share_on_the_guest": 0.37}, "lowest_empty_level": {"over_the_film's_valence_edge_eV": 3.81, "share_on_the_guest": 0.25}, "film's_strain_energy_eV": 8.46, "atoms_within_3.6_Å_of_the_guest_xyz": "H -0.53 1.32 0.90; H -0.62 1.28 -0.93; H 1.21 1.22 0.24; C 1.34 0.15 -1.84; Si -2.42 0.05 0.07; Si 1.14 0.71 2.03; N -1.73 -1.55 -0.75; N -0.67 -1.71 1.72; N 1.53 -2.14 -0.24; H 2.18 0.82 -1.64; H 0.90 0.46 -2.79; H 2.36 -1.89 0.27; Si 1.77 -1.61 -1.90; H 2.81 -0.72 1.13; Si -1.54 -2.75 0.53; C 2.30 -0.78 2.09; Si 1.01 -2.16 2.35; Si -1.52 -0.59 2.95; Si -1.33 -1.93 -2.45; C -0.02 0.44 3.48; H 1.22 2.90 -1.55; C -2.94 0.31 1.99"}, "highest_top": {"distance_from_the_lowest_site_Å": 10.5, "film's_bonds_changed_since_then": {"broken": {"Si–C": 1, "C–H": 1}, "made": {"Si–H": 1}}, "neighbours_Å": "H 1.66, H 1.68, C 1.75, H 2.13, N 2.30, H 2.46, N 2.65", "guest's_Bader_charge_e": 1.71, "cell's_moment_μB": 0, "lowest_empty_level": {"over_the_film's_valence_edge_eV": 2.41, "share_on_the_guest": 0.49}, "film's_strain_energy_eV": 15.21, "atoms_within_3.6_Å_of_the_guest_xyz": "H -0.07 1.21 1.12; H 1.42 0.61 0.66; C -0.29 -1.21 1.23; H 1.38 -1.63 -0.02; N -0.80 -0.39 -2.12; H -2.25 -0.71 0.68; C 1.99 -1.32 -0.91; H 1.43 -1.13 -1.82; N -1.45 2.07 -0.78; H 0.04 -0.20 -2.67; H -0.59 -1.95 1.96; H 2.71 -0.53 -0.70; Si -1.72 1.15 -2.28; C -3.07 -0.06 0.36; H 0.23 0.57 3.09; H 2.37 -0.59 2.25; Si -2.84 1.75 0.37"}, "hops": [{"top_eV": 2.66, "top_is": "the highest point of a pull or a band, as no saddle converged", "neighbours_at_the_top_Å": "H 1.67, H 1.69, H 2.10, C 2.25, H 2.25, N 2.40, Si 2.44", "next_site_eV": 1.96, "neighbours_there_Å": "H 1.65, H 1.69, C 2.08, N 2.23, Si 2.40, Si 2.46", "guest_moves_Å": 1.5, "film's_largest_move_Å": 1.5}, {"top_eV": 4.4, "top_is": "the highest point of a pull or a band, as no saddle converged", "neighbours_at_the_top_Å": "H 1.65, H 1.70, C 2.06, Si 2.37, H 2.42, C 2.70", "next_site_eV": 1.73, "neighbours_there_Å": "H 1.69, N 2.04, C 2.20, C 2.21, Si 2.35, C 2.74", "guest_moves_Å": 1.9, "film's_largest_move_Å": 1.9}, {"top_eV": 2.7, "top_is": "the highest point of a pull or a band, as no saddle converged", "neighbours_at_the_top_Å": "H 1.69, C 2.06, H 2.11, N 2.20, Si 2.52, C 2.74", "next_site_eV": 1.66, "neighbours_there_Å": "H 1.67, H 1.69, C 2.04, N 2.19, C 2.21", "guest_moves_Å": 0.9, "film's_largest_move_Å": 2.6}, {"top_eV": 4.57, "top_is": "the highest point of a pull or a band, as no saddle converged", "neighbours_at_the_top_Å": "H 1.72, H 1.72, C 1.88, N 2.32, Si 2.44, C 2.80", "next_site_eV": 1.86, "neighbours_there_Å": "H 1.70, H 1.70, C 1.75, N 2.29, Si 2.41", "guest_moves_Å": 1.2, "film's_largest_move_Å": 2.0, "lesser_sites_passed": 1}, {"top_eV": 4.68, "neighbours_at_the_top_Å": "H 1.68, H 1.69, C 1.74, N 2.26, H 2.44", "next_site_eV": 3.61, "neighbours_there_Å": "H 1.69, H 1.70, C 1.74, H 1.81, N 2.27, N 2.32", "guest_moves_Å": 3.6, "film's_largest_move_Å": 4.3, "lesser_sites_passed": 1}, {"top_eV": 5.53, "neighbours_at_the_top_Å": "H 1.66, H 1.68, C 1.75, H 2.13, N 2.30, H 2.46, N 2.65", "next_site_eV": 4.88, "neighbours_there_Å": "H 1.68, H 1.69, C 1.73, N 2.28, N 2.38", "guest_moves_Å": 5.3, "film's_largest_move_Å": 5.6, "lesser_sites_passed": 6}], "film's_bonds_changed_at_the_end": {"broken": {"Si–C": 1, "C–H": 1}, "made": {"Si–H": 1}}, "lasting_change_in_the_film_eV": 4.15}}}, "doubts": ["Some of these results are doubtful; see the notes after them."], "notes_on_the_results": {"doubts": ["At the highest top in cell 1, in r²SCAN, r²SCAN+rVV10 and HSE06, a hole lies in the film, or in a new bond between its anions.", "At the highest top in cell 1, the state in r²SCAN, r²SCAN+rVV10, PBEsol, HSE06 and DD-PBE0 has a moment of about 2 μB, but the structure was found with 0.", "The highest top in cell 1 is the highest point of a pull or a band, as no saddle converged, so it's rough.", "In cell 1 the single points put the barrier far from the search's own, so an electronic state probably differs.", "In cell 1 the guest leaves the film damaged, so a lower way probably exists, which may be a collective one.", "The highest top in cell 2 is the highest point of a pull or a band, as no saddle converged, so it's rough.", "In cell 2 the guest leaves the film damaged, so a lower way probably exists, which may be a collective one.", "In cell 3 the single points put the barrier far from the search's own, so an electronic state probably differs.", "At the highest top in cell 4, in r²SCAN, r²SCAN+rVV10 and PBEsol, an electron lies in the film, away from the guest.", "In cell 4 the guest leaves the film damaged, so a lower way probably exists, which may be a collective one."]}, "run_times": ["further relaxations at one charge, in r²SCAN at the searches' cutoff, in our DFT code, 4 runs (141 atoms): 145 to 171 s each on one H100.", "a stretch of the search for hops, in r²SCAN at the searches' cutoff, in our DFT code, 8 runs (141 atoms): 405 to 2,091 s each on one H100.", "searches for saddles and their ends with a learned potential, and not DFT, 8 runs (141 atoms): 899 to 1,172 s each on one shared H100.", "saddles from proposed paths, in r²SCAN at the searches' cutoff, in our DFT code (141 atoms): 126 s on one H100.", "single points in r²SCAN, with the search for lower states, in our DFT code, 16 runs (140 to 141 atoms): 111 to 1,247 s each on 8 vCPUs (AMD EPYC 9755).", "single points in r²SCAN, then r²SCAN+rVV10, then PBEsol, with the search for lower states, in our DFT code, 8 runs (141 atoms): 137 to 901 s each on 8 vCPUs (AMD EPYC 9755).", "single points in HSE06, then DD-PBE0, with the search for lower states, in our DFT code, 8 runs (141 atoms): 29 to 56 s each on one H100.", "relaxations of the film with the guest taken out, in r²SCAN at the searches' cutoff, in our DFT code, 4 runs (140 atoms): 287 to 761 s each on 4 vCPUs (AMD EPYC 9755).", "bands that could complete a lower chain, in r²SCAN at the searches' cutoff, in our DFT code (141 atoms): 80 s on one H100."]}